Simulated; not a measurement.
{"fragment": "CH2CNCH", "formula": "C3H3N", "face": "Ir(111)", "about": "Part of a network of reactions for the thermal atomic layer deposition of Ir on itself. The slab was cut from the crystal at rev-vdW-DF2's lattice (a = 3.859 Å), and is 11.1 Å thick, with its lowest 67% of atoms held. In rev-vdW-DF2's tests of this slab with Cl, CO and an adatom, a finer k-mesh than the energies' moved an energy of adsorption by up to 0.02 eV (1.0%), a wider cell (where the site was the same) by 0.05 eV (2.3%), and more held layers by 0.06 eV (2.9%), where the percentages are of those energies' mean size.", "method": "Plane-wave PAW DFT. rev-vdW-DF2 made the structures and vibrations, from starts that learned potentials proposed, and r²SCAN+rVV10, optB88-vdW and RPBE are single points on those structures. optB88-vdW is close kin to rev-vdW-DF2, so their agreement shows little, and RPBE has no dispersion, so it binds large fragments too weakly. A star marks what is adsorbed. Each fragment is alone in its cell on a clean face, where a film that grows is crowded and rough. Energies are electronic, with no zero-point energy unless they say so. The slab is Ir96, with its lowest 64 atoms held, in a cell of 1.03 nm² by 27.5 Å, with a dipole correction. Its k-mesh is 2×2 shifted for structures and 3×3 shifted for energies, which are extrapolated from a Gaussian smearing of 0.2 eV. Each energy had a search for lower electronic states. rev-vdW-DF2's also tested for a magnet, and the other methods have spin only where it found one. Free molecules and solids were relaxed in rev-vdW-DF2 too, in cells and meshes of their own, and each method has one cutoff for them and the slab. Atoms count as bonded within 1.22 times the sum of their covalent radii plus 0.1 Å, and hollows of different stacking aren't told apart. Wavenumbers are with the slab held still, so by the reduced mass the stretch of a bond to one of its atoms is too low, by up to about half where that atom is much the lighter.", "search": "The learned potential PET-MAD relaxed 112 starts, which were made by docking it at random sites. It then tried 64 changes to the lowest. Another learned potential relaxed 144 more starts. DFT relaxed 3 of the proposed structures.", "known_errors": ["Against 9 binding energies of H, O and small molecules on Ru, Rh and Ir, derived from measurements, the mean absolute error was 0.33 eV (29% of the mean size) in rev-vdW-DF2, 0.49 (43%) in r²SCAN+rVV10, 0.33 (29%) in optB88-vdW and 0.29 (25%) in RPBE. In rev-vdW-DF2, all of them were too strong. RPBE's error is mostly that of NH₃ and two alkanes, which it binds too weakly or not at all. In rev-vdW-DF2, 7 differences between them of over 0.2 eV (0.61 on average) were 25% off, and 100% had the right sign. So rev-vdW-DF2 missed our pass mark (0.2 eV and 25%, with differences under 50% off and 85% right in sign). Trends between faces are barely tested. No measured case had a halogen, a precursor or a large ligand, or was on Mo or a compound.", "A random 75 early fragments were searched again, about three times as hard and from another seed. In rev-vdW-DF2 that found a state over 0.1 eV lower (3% of a mean formation energy) in 6 of them, by at most 0.8 eV. The larger ones among them had had about 50 to 65 starts on PET-MAD, where later ones have 112."], "first_starts_that_became_something_else_on_PET-MAD": {"CH2CNC* + H*": 2, "cyclo[CCH2CHN]*": 1}, "formation_energy_eV": {"reaction": "3 CH4(g) + NH3(g) → CH2CNCH* + 6 H2(g)", "rev-vdW-DF2": 3.52, "r²SCAN+rVV10": 3.91, "optB88-vdW": 3.54, "RPBE": 4.92, "range": "1.40 eV, 35% of their mean size (0.39 eV without RPBE)", "signs": "agree"}, "in_rev-vdW-DF2": {"bonded": "C to 1 Ir (×2); C to 2 Ir", "bonds_to_the_slab_Å": {"C1–Ir(s)": [2.0], "C4–Ir(s)": [2.13, 2.13], "C5–Ir(s)": [2.13]}, "own_bonds_Å": {"C1–H2": 1.1, "C1–N3": 1.3, "N3–C4": 1.38, "C4–C5": 1.49, "C5–H6": 1.1, "C5–H7": 1.1}, "bader_charge_e": -0.3, "bader_charges_e": {"C1": 0.5, "H2": 0.08, "N3": -1.09, "C4": 0.2, "C5": -0.09, "H6": 0.04, "H7": 0.04}, "work_function_eV": {"clean": 5.75, "with_it": 5.55}, "d_band_centre_of_the_bonded_atoms_when_clean_eV": -2.13, "largest_move_of_a_slab_atom_Å": 0.16, "wavenumbers_cm-1": "140 184 207 267 368 422 474 562 603 696 775 907 993 1010 1157 1217 1370 1386 2937 3000 3011", "poses_and_their_eV_above_it_on_the_structures_mesh": [["C to 1 Ir (×2); C to 2 Ir", 0.0], ["C to 2 Ir; N to 1 Ir; C to 3 Ir; C to 1 Ir", 0.07]], "structure_Å": "C1 0.00 0.00 2.12; H2 0.00 0.83 2.84; N3 0.00 -1.21 2.59; C4 0.00 -2.26 1.69; C5 0.00 -3.70 2.09; H6 0.91 -4.01 2.63; H7 -0.90 -4.01 2.63; Ir(s) 0.00 0.36 0.15; Ir(s) -1.36 -2.06 0.07; Ir(s) 1.36 -2.06 0.07; Ir(s) 0.00 -4.45 0.10"}, "run_times": ["a search for a fragment's poses with the learned potential PET-MAD (103 atoms): 529 s on 16 vCPUs (Intel Xeon).", "relaxations with a learned potential, and not DFT (103 atoms): 16 s on one shared H100.", "rev-vdW-DF2 relaxation of a slab, 4 runs (96 to 103 atoms): 58 to 158 s each on 16 vCPUs (AMD EPYC, Intel Xeon).", "rev-vdW-DF2 single point on a slab, with a search for lower electronic states, 4 runs (96 to 103 atoms): 30 to 595 s each on 16 vCPUs (AMD EPYC).", "r²SCAN+rVV10 single point on a slab, with a search for lower electronic states, 2 runs (96 to 103 atoms): 206 to 213 s each on 16 vCPUs (AMD EPYC).", "optB88-vdW single point on a slab, with a search for lower electronic states, 2 runs (96 to 103 atoms): 52 to 87 s each on 16 vCPUs (AMD EPYC, Intel Xeon).", "RPBE single point on a slab, with a search for lower electronic states, 2 runs (96 to 103 atoms): 39 to 136 s each on 16 vCPUs (AMD EPYC, Intel Xeon).", "rev-vdW-DF2 force constants of an adsorbate by finite differences in the DFT code, 2 runs (103 atoms): 412 to 812 s each on 16 vCPUs (AMD EPYC, Intel Xeon)."]}